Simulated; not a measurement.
{"reaction": "ZrCl4(NMe3) → ZrCl4 + NMe3", "what": "Loss of NMe3 from tetrachloro(trimethylamine)zirconium as a neutral molecule, in the gas", "ligands": {"NMe3": "trimethylamine"}, "about": "Each species is calculated as one uncharged molecule in vacuum, in its lowest form found, whatever its form in a real solid, liquid or vapour. Molecules are chosen to fill series, and some have never been made.", "series": ["Loss of NMe3 from MCl4(NMe3) as a neutral molecule, in the gas", "Loss of L from ZrCl4L as a neutral molecule, in the gas", "Loss of NMe3 from Zr(NMe3)Z4 as a neutral molecule, in the gas"], "method": {"program": "The DFT code, in Gaussian basis sets, with all electrons and scalar relativity (X2C).", "structures": "Shapes, conformers and spins were searched with the learned potential OrbMol-v2. The lowest few of each spin were then relaxed in PBE0-D3(BJ), which also gave the harmonic vibrations. That used x2c-TZVPPall on C and H, and the energies' basis on other atoms.", "energies": "Single points on those structures, each with a search for lower electronic states, in x2c-TZVPPall (quadruple zeta from K on) with added diffuse functions, and with no counterpoise correction. Open shells are unrestricted, and so is a singlet where that lowers it. Each species has the spin that is lowest in ωB97M-V, which is the main method. ωB97M(2) is a double hybrid.", "CCSD(T)": "On restricted Hartree–Fock orbitals, in x2c-TZVPPall, plus MP2's change on going to x2c-QZVPPall with added diffuse functions. Hf to Hg instead have cc-pwCVTZ-PP and cc-pwCVQZ-PP, with core potentials. The valence is correlated, with any shells just under it, and the rest is frozen. It isn't extrapolated to a complete basis.", "thermal_terms": "An ideal gas at 1 bar, of rigid rotors with PBE0-D3(BJ)'s unscaled harmonic vibrations. The entropy of modes under about 100 cm⁻¹ is damped by Grimme's formula. Only one conformer counts, so entropies and free energies of floppy molecules are rough. All the methods share these terms, and the spin–orbit shift.", "charges_and_bond_orders": "Intrinsic charges and spin populations come from the DFT code's own form of intrinsic atomic orbitals, and bond orders are Wiberg–Mayer indices in similar orbitals.", "spin_orbit_coupling": "Its shift is that of self-consistent two-component PBE0, in a triple-zeta basis with spin–orbit core potentials on heavy atoms. A light degenerate radical has its first-order lowering instead, and a free F, Cl or Br atom has its hydride's shift plus that lowering (an atom's from the DFT code's built-in PBE atom)."}, "check_against_measurements": "This reaction counts as unchecked, as the check had too few cases like it. On 25 measured binding enthalpies of neutral ligands (mostly CO on transition metals, and amines and ethers on group 13), ωB97M-V is off by a mean of 13 kJ/mol (12%), and misses the marks that were set beforehand.", "check_of_the_search": "Of 139 random reactions that were searched again, with 2.5 times the effort and other random starts, 0 of 263 species and 2 of 32 saddles came out over 4 kJ/mol lower. The largest fall in a barrier was 41 kJ/mol (13%). The reaction enthalpies moved by a mean of 0.1 kJ/mol (0.04%). That leaves out 1 whose repeat hadn't ended.", "products_less_reactants": {"enthalpy_at_298_K_kJ_per_mol": {"ωB97M-V": 101.6, "PBE0-D3(BJ)": 94.2, "r²SCAN-D4": 90.6, "ωB97M(2)": 104.0, "CCSD(T)": 106.5}, "agreement": "The 5 values agree on its sign. They span 16 kJ/mol, or 16% of ωB97M-V's.", "its_parts_kJ_per_mol": {"ωB97M-V electronic energy": 111.0, "spin–orbit shift": 0.0, "PBE0-D3(BJ) zero-point energy": -9.5, "heating to 298 K": 0.2}, "PBE0-D3(BJ)_entropy_at_298_K_J_per_mol_K": 170, "ωB97M-V_Gibbs_energy_at_1_bar_kJ_per_mol": {"298 K": 51, "500 K": 16, "700 K": -18}, "D3(BJ)_dispersion's_part_of_PBE0's_value_kJ_per_mol": 27.6}, "the_broken_bond_in_PBE0-D3(BJ)": {"ligand": "NMe3", "distances_Å": {"Zr–N": 2.501}, "bond_order": 0.28, "relaxed_force_constant_N_per_m": 67, "ligand's_intrinsic_charge_e": 0.16, "ligand's_Bader_charge_e": 0.07, "electronic_energy_to_part_the_unrelaxed_fragments_kJ_per_mol": 147, "their_relaxation_afterwards_kJ_per_mol": {"the rest": -37, "the ligand": -6}}, "ceilings_on_the_rate": {"method": "A rough ceiling, as no path was searched: the equilibrium constant, times the rate at which the two products would rejoin if every collision of hard spheres 5 Å across did so, and at most kT/h. A barrier to rejoining, a change of spin or the need to line up makes the real rate lower, perhaps by powers of ten. It's the forward rate alone, in the high-pressure limit, so a small molecule at a reactor's pressure can be far slower, and a surface far faster. The rates aren't checked against measurements, and an error of 10 kJ/mol changes one 8-fold at 300 °C. The methods share their entropies, whose error can be tenfold too, and isn't in the spread.", "200 °C": {"log10_of_the_rate_per_s": {"ωB97M-V": 7.4, "PBE0-D3(BJ)": 8.3, "r²SCAN-D4": 8.7, "ωB97M(2)": 7.2, "CCSD(T)": 6.9}, "spread_across_methods_in_powers_of_ten": 1.8, "in_ωB97M-V": {"set_by": "the products' parting", "ΔH_kJ_per_mol": 99, "log10_of_the_prefactor_of_exp(−ΔH/RT)_per_s": 18.4}}, "300 °C": {"log10_of_the_rate_per_s": {"ωB97M-V": 9.4, "PBE0-D3(BJ)": 10.0, "r²SCAN-D4": 10.4, "ωB97M(2)": 9.1, "CCSD(T)": 8.9}, "spread_across_methods_in_powers_of_ten": 1.4, "in_ωB97M-V": {"set_by": "the products' parting", "ΔH_kJ_per_mol": 97, "log10_of_the_prefactor_of_exp(−ΔH/RT)_per_s": 18.2}}, "400 °C": {"log10_of_the_rate_per_s": {"ωB97M-V": 10.7, "PBE0-D3(BJ)": 11.3, "r²SCAN-D4": 11.5, "ωB97M(2)": 10.5, "CCSD(T)": 10.3}, "spread_across_methods_in_powers_of_ten": 1.2, "in_ωB97M-V": {"set_by": "the products' parting", "ΔH_kJ_per_mol": 96, "log10_of_the_prefactor_of_exp(−ΔH/RT)_per_s": 18.1}}}, "species": [{"species": "ZrCl4(NMe3)", "name": "tetrachloro(trimethylamine)zirconium", "formula": "C3H9Cl4NZr", "spin": "singlet", "starts_relaxed": {"by the learned potential": 40, "by DFT, until clearly higher": 1}, "in_PBE0-D3(BJ)": {"bonds_to_the_centre": [{"ligand": "Cl", "count": 4, "distances_Å": {"Zr–Cl": 2.354}, "bond_order": 0.96, "relaxed_force_constant_N_per_m": 204, "ligand's_intrinsic_charge_e": -0.37}, {"ligand": "NMe3", "count": 1, "distances_Å": {"Zr–N": 2.501}, "bond_order": 0.28, "relaxed_force_constant_N_per_m": 67, "ligand's_intrinsic_charge_e": 0.16}], "angles_degrees": {"Cl–Zr–Cl": [96, 119], "Cl–Zr–N": [84, 180]}, "centre's_charge_e": {"intrinsic": 1.28, "Bader": 2.41}, "dipole_moment_D": 5.82, "highest_filled_level_eV": -8.65, "orbital_gap_eV": 6.41, "zero_point_energy_kJ_per_mol": 338.5, "entropy_at_298_K_J_per_mol_K": 481, "strongest_harmonic_infrared_bands_[cm⁻¹,km/mol]": [[382, 141], [397, 222], [854, 51], [1037, 40], [3029, 132]], "atoms_Å": "Zr 0.000 0.000 0.000; Cl -0.872 -1.026 1.931; Cl 1.752 1.129 1.076; Cl 1.355 -1.272 -1.447; Cl -1.073 1.921 -0.840; C -1.857 -0.921 -2.586; N -1.870 -1.204 -1.143; C -3.167 -0.778 -0.597; C -1.740 -2.656 -0.953; H -0.913 -1.248 -3.016; H -2.679 -1.453 -3.078; H -1.976 0.148 -2.752; H -3.979 -1.311 -1.105; H -3.296 0.292 -0.747; H -3.209 -0.999 0.467; H -1.769 -2.892 0.108; H -0.795 -2.998 -1.371; H -2.563 -3.174 -1.458"}}, {"species": "ZrCl4", "name": "zirconium tetrachloride", "formula": "Cl4Zr", "spin": "singlet", "starts_relaxed": {"by the learned potential": 16, "by DFT, until clearly higher": 3}, "in_PBE0-D3(BJ)": {"bonds_to_the_centre": [{"ligand": "Cl", "count": 4, "distances_Å": {"Zr–Cl": 2.316}, "bond_order": 1.06, "relaxed_force_constant_N_per_m": 249, "ligand's_intrinsic_charge_e": -0.32}], "angles_degrees": {"Cl–Zr–Cl": [109, 110]}, "centre's_charge_e": {"intrinsic": 1.26, "Bader": 2.37}, "dipole_moment_D": 0.0, "highest_filled_level_eV": -9.71, "orbital_gap_eV": 7.02, "zero_point_energy_kJ_per_mol": 13.0, "entropy_at_298_K_J_per_mol_K": 363, "strongest_harmonic_infrared_bands_[cm⁻¹,km/mol]": [[105, 8], [427, 352]], "atoms_Å": "Zr 0.000 0.000 0.000; Cl 0.553 -2.246 0.125; Cl 0.096 0.698 -2.206; Cl 1.498 1.234 1.263; Cl -2.144 0.314 0.816"}}, {"species": "NMe3", "name": "trimethylamine", "formula": "C3H9N", "smiles": "CN(C)C", "spin": "singlet"}], "run_times": ["search over shapes, conformers and spins, with the learned potential OrbMol-v2, 3 runs (5 to 18 atoms): 15 to 213 s each on 4 vCPUs (AMD EPYC).", "PBE0-D3(BJ) relaxations and vibrations, in the DFT code (18 atoms): 416 s on 8 vCPUs (AMD EPYC).", "single points in four functionals, with PBE0's charges and bond orders, in the DFT code (18 atoms): 229 s on 8 vCPUs (AMD EPYC).", "PBE0-D3(BJ) relaxations and vibrations, in the DFT code, 2 runs (5 to 13 atoms): 19 to 208 s each on 4 vCPUs (AMD EPYC).", "single points in four functionals, with PBE0's charges and bond orders, in the DFT code, 2 runs (5 to 13 atoms): 40 s each on 4 vCPUs (AMD EPYC).", "PBE0 single points without and with spin–orbit coupling, in the DFT code (18 atoms): 35 s on 8 vCPUs (AMD EPYC).", "CCSD(T) in a triple-zeta basis, and MP2 in a quadruple-zeta one, in the DFT code (18 atoms): 679 s on 32 vCPUs (Intel Xeon).", "PBE0 single points without and with spin–orbit coupling, in the DFT code, 2 runs (5 to 13 atoms): 5 to 7 s each on 4 vCPUs (AMD EPYC).", "CCSD(T) in a triple-zeta basis, and MP2 in a quadruple-zeta one, in the DFT code, 2 runs (5 to 13 atoms): 22 to 30 s each on 8 vCPUs (AMD EPYC).", "PBE0-D3(BJ) single points of the two unrelaxed fragments, in the DFT code (5 atoms): 9 s on 8 vCPUs (AMD EPYC)."]}